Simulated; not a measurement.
{"formula": "LiTl2PdF6", "space_group": "I4/mmm", "property": "effective masses", "method": {"name": "r²SCAN without spin–orbit coupling or phonons, as the bare bands' conductivity masses, averaged over each edge's carriers at 300 K", "program": "The DFT code and BoltzTraP2 26.3.1", "known_error": "We have no test on magnets or on bands as narrow as its holes', whose masses depend strongly on the functional, and whose real carriers often hop as small polarons."}, "notes": ["A carrier's mass is the harmonic mean over directions.", "The distance to the next band is the least at one k-point, among the states within 0.1 eV of the edge.", "Spin–orbit coupling on its heavy atoms can change the masses markedly.", "The moments are held in their order, which a real crystal may have lost at 300 K. Another order, even of nearly the same energy, can halve or double a heavy mass.", "The remaining notes are on the crystal's structure and ground state.", "r²SCAN can choose the wrong magnetic order, or give one to a crystal that really has none."], "caution": "Some of these results are doubtful; see the notes after them.", "values": {"electron_mass_mₑ": 2.3, "electron_masses_by_direction_mₑ": {"in the ab plane": 2.0, "along c": 3.6}, "electron_density_of_states_mass_mₑ": 2.0, "effective_density_of_conduction_states_at_300_K_per_cm3": 7.1e+19, "distance_to_the_next_conduction_band_of_its_spin_eV": 0.54, "hole_mass_mₑ": 20, "hole_masses_by_direction_mₑ": {"in the ab plane": 22, "along c": 17}, "hole_density_of_states_mass_mₑ": 17, "effective_density_of_valence_states_at_300_K_per_cm3": 1.8e+21, "distance_to_the_next_valence_band_of_its_spin_eV": 0.07}, "structure": {"cell": {"a": 5.849, "c": 8.421}, "sites": [["Li", "2a", 0, 0, 0], ["Tl", "4d", 0, 0.5, 0.25], ["Pd", "2b", 0, 0, 0.5], ["F", "4e", 0, 0, 0.2374], ["F", "8h", 0.2617, 0.2617, 0]], "relaxed_in": "r²SCAN", "starting_structure": "a calculated one from the Open Quantum Materials Database"}, "ground_state": {"method": "r²SCAN", "program": "dft", "energy_above_hull_meV_per_atom": 47, "magnetic_order": "antiferromagnetic"}, "notes_on_the_results": {"notes": ["The gap of these bands, 1.05 eV, is well under HSE06's, 2.19, so their edges may be other states than the real ones, or have other shapes.", "The magnetic cell is twice as large as the crystal's primitive cell. That folds the bands, so the next band can be the same one, brought from another wavevector.", "The remaining notes are on the crystal's structure and ground state.", "Without a U, the gap in r²SCAN of a compound with moments on an open d shell can be several times too narrow."]}, "run_times": {"this_property": ["r²SCAN single point with band energies, 6 runs (20 atoms, 150 k-points, spin-polarised): from 9 s (bands at 1 k-point) to 41 s (bands at 320 k-points) on 16 vCPUs, summing to 2.1 min.", "BoltzTraP2, band interpolation and Boltzmann transport (20 atoms, 12 bands, 318 irreducible k-points): 4 s on 4 vCPUs (AMD EPYC).", "Together these used 34 vCPU-minutes."]}}